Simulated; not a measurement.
{"formula": "NiP3O9", "space_group": "P-1", "property": "electric field gradients and quadrupole couplings", "method": {"name": "r²SCAN+U (U = 2.4 eV on Ni)", "program": "our DFT code", "known_error": "In our tests on 74 crystals, none a known magnet or with a U, 83 quadrupole couplings lay typically 10% from the measured ones, but small ones can be far off, and in four salts with nearly degenerate d orbitals Fe's Mössbauer splittings were mostly 1.6 to 3 times too large."}, "notes": ["The gradients are for atoms at rest. Vzz is the tensor's principal value of largest size. A coupling is the size of eQVzz/h, for the isotope's tabulated quadrupole moment Q (Stone, IAEA, INDC(NDS)-0833, 2021). A site's number counts its element's sites in the structure's order.", "The gradient at Ni is less sure than the known error says. In our repeats of gradients over 0.3 × 10²¹ V/m² that passed our other checks, our DFT code's and VASP's sizes differed by over a quarter at 17 of 48 sites of Ni and 12 of 44 of Ir, against 4% of all others.", "The gradients are those of the magnetic state, whose order, uneven filling of the orbitals or slight distortion can give a site a gradient or an asymmetry that the structure's symmetry forbids. Where it makes a site's atoms differ, the largest is given. An NQR line leaves out the hyperfine field of that order, which would split it.", "The remaining notes are on the crystal's structure and ground state.", "In our tests on oxides, the gap in r²SCAN with a U missed measured ones by 0.5 eV on average, and was about as often too wide as too narrow.", "r²SCAN+U can choose the wrong magnetic order, or give one to a crystal that really has none."], "caution": "Some of these results are doubtful; see the notes after them.", "structure": {"cell": {"a": 6.522, "b": 6.855, "c": 7.343, "alpha": 103.1, "beta": 93.01, "gamma": 94.6}, "sites": [["Ni", "2i", 0.1472, 0.093, 0.3631], ["P", "2i", 0.142, 0.2191, 0.9616], ["P", "2i", 0.3164, 0.475, 0.7299], ["P", "2i", 0.3378, 0.9064, 0.7079], ["O", "2i", 0.0538, 0.8468, 0.1566], ["O", "2i", 0.1411, 0.2633, 0.1687], ["O", "2i", 0.1631, 0.9185, 0.5692], ["O", "2i", 0.1915, 0.3533, 0.5595], ["O", "2i", 0.2467, 0.4243, 0.917], ["O", "2i", 0.2864, 0.7036, 0.7782], ["O", "2i", 0.3155, 0.0678, 0.8982], ["O", "2i", 0.4626, 0.5665, 0.3063], ["O", "2i", 0.4486, 0.0779, 0.3431]], "relaxed_in": "r²SCAN+U (U = 2.4 eV on Ni)", "starting_structure": "a calculated one from the Alexandria database"}, "values": {"sites": {"Ni": {"Vzz_1e21_V_per_m2": 1.21, "asymmetry": 0.25, "isotope": "61Ni", "quadrupole_coupling_size_MHz": 4.74, "highest_NQR_line_MHz": 2.4}, "P1": {"Vzz_1e21_V_per_m2": -8.46, "asymmetry": 0.58}, "P2": {"Vzz_1e21_V_per_m2": 3.4, "asymmetry": 1.0}, "P3": {"Vzz_1e21_V_per_m2": -7.66, "asymmetry": 0.41}, "O1": {"Vzz_1e21_V_per_m2": 9.16, "asymmetry": 0.23, "Vzz_axis": "towards a neighbouring P", "isotope": "17O", "quadrupole_coupling_size_MHz": 5.67, "highest_NQR_line_MHz": 1.68}, "O2": {"Vzz_1e21_V_per_m2": 8.99, "asymmetry": 0.21, "Vzz_axis": "along c (towards a neighbouring P)", "isotope": "17O", "quadrupole_coupling_size_MHz": 5.56, "highest_NQR_line_MHz": 1.65}, "O3": {"Vzz_1e21_V_per_m2": 9.07, "asymmetry": 0.61, "Vzz_axis": "towards a neighbouring P", "isotope": "17O", "quadrupole_coupling_size_MHz": 5.62, "highest_NQR_line_MHz": 1.59}, "O4": {"Vzz_1e21_V_per_m2": -9.61, "asymmetry": 0.64, "Vzz_axis": "at 84° to its shortest bond (to P)", "isotope": "17O", "quadrupole_coupling_size_MHz": 5.95, "highest_NQR_line_MHz": 1.67}, "O5": {"Vzz_1e21_V_per_m2": 13.4, "asymmetry": 0.33, "Vzz_axis": "at 24° to its shortest bond (to P)", "isotope": "17O", "quadrupole_coupling_size_MHz": 8.31, "highest_NQR_line_MHz": 2.44}, "O6": {"Vzz_1e21_V_per_m2": 14.3, "asymmetry": 0.14, "Vzz_axis": "along b", "isotope": "17O", "quadrupole_coupling_size_MHz": 8.84, "highest_NQR_line_MHz": 2.64}, "O7": {"Vzz_1e21_V_per_m2": 13.6, "asymmetry": 0.31, "Vzz_axis": "at 24° to its shortest bond (to P)", "isotope": "17O", "quadrupole_coupling_size_MHz": 8.42, "highest_NQR_line_MHz": 2.48}, "O8": {"Vzz_1e21_V_per_m2": -13.7, "asymmetry": 0.88, "Vzz_axis": "at 89° to its shortest bond (to P)", "isotope": "17O", "quadrupole_coupling_size_MHz": 8.45, "highest_NQR_line_MHz": 2.28}, "O9": {"Vzz_1e21_V_per_m2": 10.2, "asymmetry": 0.08, "Vzz_axis": "towards a neighbouring P", "isotope": "17O", "quadrupole_coupling_size_MHz": 6.29, "highest_NQR_line_MHz": 1.88}}}, "ground_state": {"method": "r²SCAN+U", "program": "our DFT code", "energy_above_hull_meV_per_atom": 99, "magnetic_order": "antiferromagnetic"}, "notes_on_the_results": {"notes": ["By Löwdin's projections, O6's p orbital along the axis of Vzz holds 1.48 electrons, and the two across it 1.81 each on average; O7's p orbital along the axis of Vzz holds 1.48 electrons, and the two across it 1.81 each on average; O8's p orbital along the axis of Vzz holds 1.81 electrons, and the two across it 1.46 each on average. These counts move charge from anions to cations, so they compare only between sites with like neighbours, and to about 0.03 electron. In our tests such counts followed large changes of a gradient, but not always those of about 10%.", "Where the asymmetry is near 1, Vzz's sign and axis say little.", "The remaining notes are on the crystal's structure and ground state.", "Another structure of this formula, one from the Materials Project in space group P1, lies 37 meV per atom below the crystal."]}, "run_times": {"this_property": ["Our DFT code, r²SCAN+U single point with electric field gradients (52 atoms, 80 k-points, spin-polarised): 2.4 min on 16 vCPUs (Intel Xeon).", "Our DFT code, r²SCAN+U single point (52 atoms, 80 k-points, spin-polarised): 89 s on 16 vCPUs (AMD EPYC).", "Together these used 61 vCPU-minutes."]}}